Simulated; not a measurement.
{"formula": "Mg6SiO8", "space_group": "Fm-3m", "property": "lattice thermal conductivity", "of": {"temperature_K": 600}, "method": {"name": "the phonons' Boltzmann equation with three-phonon, four-phonon and isotope scattering, and wave-like tunnelling between branches, on forces from r²SCAN", "program": "The DFT code, phono3py 4.13 and FourPhonon 1.3, with our own scripts for the force constants", "known_error": "In our test of r²SCAN near 300 K on 44 crystals that are bonded in three dimensions, it lay typically 13% above single crystals' measured values and 50% above polycrystals', and one in ten was off by a factor of 2."}, "notes": ["The crystal is taken as perfectly ordered, and any mixing of its elements on one kind of site, as in a solid solution, would usually lower the conductivity, and greatly if their masses differ widely.", "The conductivity is a mean over directions, for the perfect lattice as it is at 0 K, whether or not that survives to this temperature.", "The force constants were fitted to the forces in 42 randomly displaced supercells, with Born charges found by perturbation theory with r²SCAN.", "The strongest bonds set the cubic forces' share, which says little of a loosely held atom.", "The carriers' medians are weighted by the heat that each mode carries, and that of the free path needn't be the product of the other two. These medians follow whichever modes still carry the heat, so more scattering can raise them.", "Branches are counted from the lowest at each wavevector.", "The phonons' mesh has 729 wavevectors, and a listed mode's share of the heat is that of all its equivalent wavevectors together. The modes nearest Γ also stand for the longer waves that the mesh misses, so their shares, and those of the lowest frequencies, depend on the mesh.", "Tunnelling between branches is in the conductivity, and is left out of the shares of the heat and of the medians.", "The grains' walls are taken to scatter every phonon.", "An element's sites are numbered in the order in which the structure lists them.", "Wavevectors q are in the reciprocal axes of the conventional cell.", "The remaining notes are on the crystal's structure and ground state.", "The gap in r²SCAN is typically 20 to 30% too narrow, by our tests."], "values": {"conductivity_W_per_m_K": 8.2, "isotopically_pure_conductivity_W_per_m_K": 8.3, "conductivity_in_100_nm_grains_W_per_m_K": 6.6, "frequency_below_which_heat_is_carried_in_100_nm_grains_cm-1": {"50%": 158, "90%": 430}, "percent_of_heat_by_the_lowest_three_branches_in_100_nm_grains": 68, "lattice_thermal_diffusivity_mm2_per_s": 2.1, "isochoric_heat_capacity_MJ_per_m3_K": 3.93, "heat_carriers": {"median_free_path_nm": 15, "median_speed_km_per_s": 5.6, "median_lifetime_ps": 2.4, "percent_of_heat_capacity_that_carries_half_the_heat": 0.92}, "frequency_below_which_heat_is_carried_cm-1": {"50%": 136, "90%": 378}, "percent_of_heat_by_frequency_cm-1": {"0 to 100": 35, "100 to 150": 20, "150 to 200": 17, "200 to 250": 6, "250 to 300": 6, "300 to 350": 4, "350 to 400": 3, "400 to 450": 2, "450 to 500": 2, "over 500": 4}, "percent_of_heat_by_branch": {"1": 18, "2": 31, "3": 26, "4": 2, "5": 1, "6": 3, "7 to 45": 19}, "modes_that_carry_the_most_heat": [{"branch": 3, "at": "q = (1/9, 1/9, 1/9)", "equivalent_wavevectors": 8, "frequency_cm-1": 76, "speed_km_per_s": 9.7, "lifetime_ps": 14, "percent_of_heat": 10.6}, {"branch": 2, "at": "q = (2/9, 2/9, 0)", "equivalent_wavevectors": 12, "frequency_cm-1": 78, "speed_km_per_s": 6.2, "lifetime_ps": 12, "percent_of_heat": 4.2}, {"branch": 1, "at": "q = (2/9, 0, 0)", "equivalent_wavevectors": 6, "frequency_cm-1": 55, "speed_km_per_s": 6.0, "lifetime_ps": 19, "percent_of_heat": 4.0}, {"branch": 2, "at": "q = (2/9, 0, 0)", "equivalent_wavevectors": 6, "frequency_cm-1": 55, "speed_km_per_s": 6.0, "lifetime_ps": 19, "percent_of_heat": 4.0}, {"branch": 3, "at": "q = (1/3, 1/9, 1/9)", "equivalent_wavevectors": 24, "frequency_cm-1": 138, "speed_km_per_s": 8.8, "lifetime_ps": 2.3, "percent_of_heat": 3.0}, {"branch": 2, "at": "q = (4/9, 2/9, 0)", "equivalent_wavevectors": 24, "frequency_cm-1": 122, "speed_km_per_s": 5.9, "lifetime_ps": 5.2, "percent_of_heat": 2.8}, {"branch": 3, "at": "q = (2/9, 2/9, 0)", "equivalent_wavevectors": 12, "frequency_cm-1": 119, "speed_km_per_s": 8.9, "lifetime_ps": 3.5, "percent_of_heat": 2.6}, {"branch": 2, "at": "q = (1/3, 1/9, 1/9)", "equivalent_wavevectors": 24, "frequency_cm-1": 87, "speed_km_per_s": 5.6, "lifetime_ps": 4.7, "percent_of_heat": 2.5}], "heat_capacity_weighted_anharmonic_linewidth_percent_of_frequency": 2.5, "cubic_forces_at_classical_thermal_displacements_percent_of_harmonic": 17, "four_phonon_percent_of_heat_carrying_phonons_scattering": 7, "tunnelling_percent_of_conductivity": 14}, "structure": {"cell": {"a": 8.307}, "sites": [["Mg", "24d", 0, 0.25, 0.25], ["Si", "4a", 0, 0, 0], ["O", "8c", 0.25, 0.25, 0.25], ["O", "24e", 0.2188, 0, 0]], "relaxed_in": "r²SCAN", "starting_structure": "a calculated one from the Alexandria database"}, "ground_state": {"method": "r²SCAN", "program": "dft", "energy_above_hull_meV_per_atom": 45, "magnetic_order": "none"}, "notes_on_the_results": {"notes": ["The conductivity would be 8% higher without four-phonon scattering, and unchanged in the relaxation-time approximation.", "Our own correction for the longest sound waves, which phono3py's mesh samples poorly, gives 11% of the conductivity.", "Tunnelling isn't calculated again for the mean values without four-phonon scattering, with one isotope of each element and in grains, but is held at 1.1 W/(m K).", "By the fitted force constants, the lowest optical mode at Γ is 221 cm⁻¹, with 97% of its kinetic energy on Mg; and the lowest mode of the waves that double the cell, at L, is 155 cm⁻¹, moving the atoms mostly across the wavevector, with 50% of its kinetic energy on Mg, 38% on O (30% on O2) and 12% on Si.", "A separate calculation of its harmonic spectrum, by frozen waves, found no imaginary mode at its own wavevectors."]}, "run_times": {"this_property": ["Drawing of randomly displaced supercells: 1 s on 4 vCPUs (Intel Xeon).", "r²SCAN single point, 36 runs: from 5 s (60 atoms, 9 k-points) to 18 s (75 atoms, 2×2×2 k-mesh) on 16 vCPUs (AMD EPYC), summing to 6.4 min.", "r²SCAN single point, 10 runs (45 atoms): from 16 s to 24 s (both of those: 12 k-points) on 4 vCPUs (AMD EPYC), summing to 3.3 min.", "r²SCAN DFPT permittivity and Born charges with their ground state (15 atoms, 4×4×4 k-mesh, further k-points of its own for the field's response): 9 s on 4 vCPUs (AMD EPYC 9R45).", "phono3py and FourPhonon, phonon Boltzmann transport with three-phonon scattering and randomly sampled four-phonon processes, after a fit of force constants to given forces (15 atoms, 729 three-phonon q-points): 90 s on 16 vCPUs (Intel Xeon).", "Together these used 2.3 vCPU-hours."]}}